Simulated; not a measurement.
{"formula": "HfMnSb2", "space_group": "P-3m1", "property": "Mössbauer parameters", "of": {"nucleus": "121Sb"}, "method": {"name": "r²SCAN", "program": "dft", "known_error": "In our tests its isomer shifts missed 16 measured ones by 0.5 mm/s on average, and its quadrupole couplings missed 83 measured ones of various elements, three of them Sb's, by 10% in the median."}, "notes": ["The parameters are for atoms at rest. The coupling is eQVzz, for a tabulated quadrupole moment Q of −543 mb (Stone, IAEA, INDC(NDS)-0833, 2021).", "The hyperfine field rests on the calculated magnetic order, leaves out its orbital and dipolar parts, and isn't given as a value. At Sb in Pd₂MnSb it was 15% too large (Phys. Rev. C 13, OSTI 7362589).", "The isomer shift is against InSb, from the density at the nucleus by a straight line that is fitted to measured shifts. In our tests that line put InSb itself at +0.47 mm/s, and not at zero. How well it ranks similar crystals hasn't been tested.", "Spin–orbit coupling is left out, which can move the gradients at and beside Hf and Sb. In our tests it moved some heavy elements' by next to nothing, and Bi's in Bi₂Se₃ by over half.", "The gradients are those of the magnetic state, whose order, uneven filling of the orbitals or slight distortion can give a site a gradient or an asymmetry that the structure's symmetry forbids.", "The remaining notes are on the crystal's structure and ground state.", "r²SCAN can give a metal moments that are too large, or that the real one lacks, and can choose the wrong order."], "structure": {"cell": {"a": 4.076, "c": 6.514}, "sites": [["Hf", "1a", 0, 0, 0], ["Mn", "1b", 0, 0, 0.5], ["Sb", "2d", "1/3", "2/3", 0.2636]], "relaxed_in": "r²SCAN", "starting_structure": "a calculated one from the Materials Cloud three-dimensional crystals database, as copied in the data set Massive Atomic Diversity"}, "values": {"sites": {"Sb": {"isomer_shift_mm_per_s": 1.18, "quadrupole_coupling_mm_per_s": -1.19, "Vzz_1e21_V_per_m2": 2.71, "asymmetry": 0, "Vzz_axis": "along c", "contact_hyperfine_field_T": null}}}, "ground_state": {"method": "r²SCAN", "program": "dft", "energy_above_hull_meV_per_atom": 0, "magnetic_order": "ferromagnetic"}, "notes_on_the_results": {"notes": ["At Sb the calculation gives a contact hyperfine field of +18.6 T, counted as positive along the crystal's net spin moment.", "By Löwdin's projections, Sb's valence shell holds 1.63 s and 3.89 p electrons, of which the p orbital along the axis of Vzz holds 1.30 electrons, and the two across it 1.29 each on average. These counts move charge from anions to cations, so they compare only between sites with like neighbours, and to about 0.03 electron. So small an imbalance says little about the gradient. In a few test crystals an s electron was worth about −19 mm/s of shift, and a p electron +1."]}, "run_times": {"this_property": ["r²SCAN single point with electric field gradients, 2 runs (4 atoms, spin-polarised): 28 s (5,200 k-points) and 58 s (12,393 k-points) on 16 vCPUs (AMD EPYC).", "r²SCAN single point (4 atoms, 3,072 k-points, spin-polarised): 35 s on 16 vCPUs (Intel Xeon).", "Together these used 32 vCPU-minutes."]}}